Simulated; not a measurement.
{"formula": "Nb3Ir", "space_group": "Pm-3n", "property": "vacancy", "of": {"defect": "Ir vacancy", "charge": 0}, "method": {"name": "r²SCAN supercell, relaxed in a fixed cell", "program": "dft", "known_error": "In 25 pure metals the vacancy's energy was 0.3 eV from the measured one on average and up to 1.1 eV off; no alloy or metallic compound was checked, and of magnetic compounds only two oxides, whose O vacancies were 0.3 and 0.9 eV too high."}, "notes": ["It is in a supercell of 64 atoms that repeats every 10.3 Å.", "In the compound the chemical potential of Ir is at most its element's, and wherever it is lower, the vacancy costs less by as much.", "The values leave out spin–orbit coupling."], "structure": {"cell": {"a": 5.149}, "sites": [["Nb", "6c", 0.25, 0, 0.5], ["Ir", "2a", 0, 0, 0]], "relaxed_in": "r²SCAN", "starting_structure": "a measured one from the Crystallography Open Database"}, "values": {"formation_energy_with_its_atom_put_in_its_element_eV": 5.47, "the_same_with_no_atom_moved_eV": 5.5, "element_as": "fcc Ir (space group Fm-3m)", "change_of_net_moment_muB": 0.0}, "ground_state": {"method": "r²SCAN", "program": "dft", "energy_above_hull_meV_per_atom": 0, "magnetic_order": "none"}, "notes_on_the_results": {"notes": ["Relaxing moves the nearest atoms: 12 Nb by 0.01 Å outwards on average.", "A learned potential (PET-OMat) gave DFT its first guess, and found no other low minimum by pushing the atoms around this vacancy."]}, "run_times": {"this_property": ["The learned potential PET-OMat, relaxations of a supercell with a vacancy (63 atoms, 1 defect position): 25 s on 16 vCPUs (Intel Xeon).", "r²SCAN relaxation in a fixed cell, 2 runs (3×3×3 k-mesh, 3 steps): 50 s (64 atoms) and 53 s (63 atoms) on 16 vCPUs (AMD EPYC).", "r²SCAN single point, 4 runs (63 atoms): from 33 s (3×3×3 k-mesh) to 62 s (3×3×3 k-mesh, spin-polarised) on 16 vCPUs, summing to 3.6 min.", "r²SCAN single point, 2 runs (8 atoms): 6 s (6×6×6 k-mesh) and 11 s (1,024 k-points) on 4 vCPUs (AMD EPYC).", "Together these used 92 vCPU-minutes.", "Its runs, timed or not, include those on the perfect crystal, but not any shared ones behind its element's energy."]}}